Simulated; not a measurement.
{"formula": "In10SnS14", "space_group": "Pm", "property": "refractive index and optical absorption", "method": {"name": "r²SCAN by independent particles, moved to HSE06's gap, without excitons, local fields, phonons or spin–orbit coupling", "program": "dft", "known_error": "In our tests on 54 crystals with direct gaps over 1.2 eV, it missed the refractive index measured below the gap by 3% on average, while Abbe numbers were about a quarter too high, and absorption near the edge was often only half the measured."}, "notes": ["The onsets share the error of HSE06's gap. In our tests on 150 semiconductors to which it gave 1 to 4 eV, HSE06 missed the measured gap by 0.3 eV on average, and was up to about 1 eV too narrow in ionic ones.", "Coordinates of k are in the reciprocal axes of the conventional cell.", "The remaining notes are on the crystal's structure and ground state.", "The gap in r²SCAN is typically 20 to 30% too narrow, by our tests."], "caution": "Some of these results are doubtful; see the notes after them.", "values": {"refractive_index_at_long_wavelengths": 2.76, "electronic_permittivity": 7.63, "refractive_index_at_589_nm": 3.12, "refractive_index_at_589_nm_by_polarisation": {"along b": 3.04, "at 46° from a": 3.14, "at 35° from c": 3.18}, "birefringence_at_long_wavelengths": 0.068, "birefringence_at_589_nm": 0.141, "abbe_number": null, "onset_of_direct_absorption_at_1_per_μm_eV": 1.88, "onset_above_band_gap_eV": 0.21, "onset_of_direct_absorption_at_10_per_μm_eV": 2.8, "direct_absorption_at_589_nm_per_μm": 2.6, "efficiency_of_an_ideal_solar_cell_0.5_μm_thick_by_direct_absorption_percent": 20.3}, "structure": {"cell": {"a": 9.095, "b": 3.908, "c": 17.085, "beta": 101}, "sites": [["In", "1a", 0, 0, 0], ["In", "1a", -0.016, 0, 0.4886], ["In", "1a", 0.2064, 0, 0.9001], ["In", "1a", 0.3792, 0, 0.1496], ["In", "1a", 0.6779, 0, 0.6202], ["In", "1b", 0.0388, 0.5, 0.6953], ["In", "1b", 0.0978, 0.5, 0.238], ["In", "1b", 0.3504, 0.5, 0.5504], ["In", "1b", 0.6566, 0.5, 0.0471], ["In", "1b", 0.8253, 0.5, 0.2904], ["Sn", "1a", 0.6437, 0, 0.8233], ["S", "1a", 0.1682, 0, 0.6263], ["S", "1a", 0.2742, 0, 0.277], ["S", "1a", 0.4556, 0, 0.0052], ["S", "1a", 0.4779, 0, 0.4972], ["S", "1a", 0.7612, 0, 0.3713], ["S", "1a", 0.8379, 0, 0.1011], ["S", "1a", 0.8843, 0, 0.7513], ["S", "1b", 0.1238, 0.5, 0.4402], ["S", "1b", 0.1702, 0.5, 0.0963], ["S", "1b", 0.2582, 0.5, 0.8172], ["S", "1b", 0.5413, 0.5, 0.6838], ["S", "1b", 0.5716, 0.5, 0.1855], ["S", "1b", 0.7851, 0.5, 0.9212], ["S", "1b", 0.8375, 0.5, 0.5658]], "relaxed_in": "r²SCAN", "starting_structure": "a calculated one from the Materials Project"}, "ground_state": {"method": "r²SCAN", "program": "dft", "energy_above_hull_meV_per_atom": 25, "magnetic_order": "none"}, "notes_on_the_results": {"notes": ["Every transition is moved up by 0.41 eV, which makes the least direct gap 1.85 eV, as in HSE06. The band gap in HSE06 is 1.67 eV, and without phonons nothing is absorbed between the two.", "The transition across r²SCAN's least direct gap, at a point near k = (0.01, 0, 0.2), is weak: its Kane energy 2|p|²/m is 0.14 eV, as a mean over polarisations. The first transition at that point whose mean Kane energy is 1 eV or more lies 1.50 eV higher.", "Some polarisation reaches 1 per μm at 1.85 eV, and at 2.26 eV all of them do, a spread of 0.42 eV. The first polarisation lies along c and the last along b, 90° apart.", "Up to 9 eV, the mean ε₂, smoothed by 0.1 eV, has a peak of 11 at 4.5 eV.", "Light of 589 nm lies above the direct gap, so the index there is the real part of a complex one, which we haven't tested and which can change fast with the wavelength. The mean index rises by 0.2482 from 656 to 486 nm, for an Abbe number of 8.5, which doesn't count, since the crystal absorbs at or near those wavelengths.", "Sunlight (AM1.5G) offers 23.5 mA/cm² above the band gap of 1.67 eV, of which a film 500 nm thick on a mirror, with no reflection at its front, absorbs 16.2 by direct transitions. With only the radiative loss of a perfect absorber with that gap, a film's efficiency would be 20.3%.", "The remaining notes are on the crystal's structure and ground state.", "The crystal's relaxation moved far from the starting structure."]}, "run_times": {"this_property": ["HSE06 single point with band energies (25 atoms, 30 k-points, bands at 5 k-points): 42 s on 32 vCPUs (AMD EPYC).", "r²SCAN single point with independent-particle optics (25 atoms, 30 k-points, 224 bands, k·p interpolation between the k-points): 3.0 min on 4 vCPUs (AMD EPYC).", "r²SCAN single point with independent-particle optics (25 atoms, 30 k-points, 1 k-point for the optics, 37 empty bands): 81 s on 4 vCPUs (AMD EPYC).", "Together these used 40 vCPU-minutes."]}}